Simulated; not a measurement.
{"material": "amorphous SiO₂/largely crystalline HfO₂ with an oxide layer of 50% C and 50% Ta", "family": "dipole layers between amorphous silica and largely crystalline hafnia", "design": {"dopant": "Ta", "codopant": "C", "share": 50}, "added_cations_1e14_per_cm2": {"C": 3.63, "Ta": 3.63}, "method": "Learned potentials made this structure. NEP89 quenched the two films, and PET-MAD relaxed them, and then, with every mass set to 25 u, melted the middle of the stack at 5000 K, held it at 3200 K for 4.5 ps, cooled it to 1400 K in 9 ps and then to 100 K, and relaxed it. r²SCAN at 500 eV (PAW, Γ point, dipole correction) then relaxed it for up to 12 steps, towards 0.12 eV/Å. Atoms tagged 0 stayed where the potentials put them, and those tagged 2 moved as one body. The undoped stacks' and crystalline oxides' values were calculated beforehand in the DFT code, with the same PAW files. A threshold shift is the vacuum step of a blank, which is the same stack with a layer of HfO₂, less this stack's. In trials with C alone, no chain of bonds joined the silica to the hafnia in 12 of 16 cells. The shift of such a cell is that of two separate faces with the oxide between them, and not of a bonded gate stack. About half of the carbon was free CO₂.", "check_against_measurements": "This method missed its check: for six elements, differences between mean shifts were 0.32 V off, where 0.25 was allowed and predicting no change gives 0.44. That supports a large change's direction, and not its size. The other quantities are unchecked.", "limits": "There is no silicon channel, gate metal or fixed charge, and the layer was put at the interface by hand. The potentials have no explicit long-range electrostatics. PET-MAD's energies favour large dipoles more than r²SCAN's do, so it probably exaggerates differences between layers. The slab's free faces can set its gap. The melt's height is fixed by an assumed volume for each oxide, which the added thickness mostly repeats.", "note": "This is one small glass. Its step scatters from glass to glass by 0.6 to 1.2 V, depending on the layer, so only the mean of many is a prediction. A state's shares are as the DFT code divides it among the atoms, and another division would give other shares.", "zero_of_the_shifts": "The blank only adds HfO₂ to HfO₂, which should shift nothing, yet its vacuum step lies 0.26 ± 0.05 V from that of the stack with no layer, for an unknown cause. So the zero of these shifts is unsure by about that much, and those from the blank were mostly more negative than the measured ones.", "threshold_shift_of_all_cells_V": {"mean": -0.28, "standard_error": 0.088, "cells": 122, "mean_from_the_stack_with_no_layer": -0.017}, "r2SCAN": {"vacuum_step_hafnia_less_silica_eV": -0.68, "slab_gap_eV": 3.925, "highest_filled_state_shares": {"Si": 0.0, "O": 0.95, "Hf": 0.04, "Ta": 0.01, "C": 0.0}, "lowest_empty_state_shares": {"Si": 0.0, "O": 0.35, "Hf": 0.07, "Ta": 0.57, "C": 0.01}, "threshold_shift_V": -1.341, "largest_force_left_eV_per_angstrom": 0.114, "dopants": {"C": {"effective_coordination_number": 2.17, "oxygen_bond_angstrom": 1.189, "share_of_its_oxygens_on_Si": 0.0, "share_of_its_oxygens_on_Hf": 0.33}, "Ta": {"effective_coordination_number": 4.92, "oxygen_bond_angstrom": 1.927, "share_of_its_oxygens_on_Si": 0.11, "share_of_its_oxygens_on_Hf": 0.78}}, "Si_O_Si_bridges": 47, "oxygens_on_one_Si": 2, "O_O_bonds": 0}, "structure_from_the_learned_potentials": {"cell_angstrom": [10.5, 10.5, 30.0], "elements": "Si O O Si O O Si O O O O O O O O O O O Si Si O Si O O O O Si Si O O Si O O Si Si O Si O Si Si O O O O Si Si O O O O O O O Si Si O O O Si Si Si O O Si O O O Si O O O Si O Hf Hf O Hf O O O Hf O O Hf O O O O O O Hf Hf Hf O O O O Hf O Hf Hf O O Hf Hf O O Hf O Hf Hf O Hf O Hf O Hf O O O O O Hf O O Hf O O O Hf O O O O O O O O O O O Hf O Hf O O O Ta O O O O O O O O C C Ta O C O C O O O O Ta Ta O", "tags": "11011001011100100110111101100100010001010000011110010010001101101000101011122212211221222112121122221112122112222112111122112212112121122122111211111111111111111111111111", "positions_angstrom": [[3.933, 10.019, 11.526], [3.593, 6.664, 9.886], [6.627, 9.704, 5.443], [9.318, 1.752, 12.116], [9.688, 6.057, 11.478], [6.718, 4.893, 7.637], [4.509, 2.993, 8.35], [5.878, 2.952, 9.232], [7.6, 8.615, 7.735], [5.208, 4.406, 14.718], [7.343, 6.122, 12.406], [6.84, 9.733, 10.083], [5.556, 5.339, 5.3], [1.045, 4.351, 5.96], [4.063, 9.877, 9.927], [8.348, 3.036, 8.3], [1.243, 9.675, 5.574], [7.668, 4.659, 10.207], [3.493, 6.993, 11.491], [0.204, 8.68, 6.35], [3.419, 8.552, 11.935], [6.842, 10.128, 11.666], [2.772, 0.472, 12.115], [0.775, 7.358, 9.96], [4.457, 6.346, 7.419], [9.226, 2.651, 13.48], [6.294, 7.237, 12.939], [7.862, 9.688, 6.52], [9.864, 2.401, 6.263], [0.938, 4.64, 10.31], [4.021, 10.445, 8.46], [7.293, 3.114, 5.852], [2.915, 6.08, 5.327], [0.584, 3.118, 9.92], [3.371, 5.82, 8.482], [4.822, 3.277, 6.77], [7.117, 3.914, 8.881], [9.695, 2.628, 10.74], [1.555, 5.878, 6.216], [8.126, 6.0, 10.998], [3.652, 4.265, 8.9], [3.831, 10.454, 5.339], [1.917, 5.953, 7.797], [3.85, 1.557, 8.549], [6.113, 4.17, 6.298], [1.392, 0.685, 11.303], [7.663, 7.165, 9.959], [2.051, 6.318, 11.951], [5.339, 0.143, 12.053], [1.891, 1.73, 6.192], [5.171, 9.845, 7.478], [1.652, 2.065, 10.515], [8.015, 0.734, 7.008], [0.844, 2.901, 6.697], [0.736, 6.093, 10.969], [9.223, 9.119, 5.842], [2.683, 10.059, 7.624], [0.941, 3.118, 8.31], [0.297, 8.836, 9.544], [7.822, 8.658, 9.359], [2.395, 0.167, 6.137], [4.877, 6.642, 12.309], [4.865, 5.516, 19.209], [8.362, 2.306, 6.829], [1.198, 9.955, 10.269], [4.749, 7.971, 5.42], [0.517, 7.113, 5.959], [4.431, 6.442, 5.805], [9.263, 9.151, 9.922], [0.293, 8.938, 7.957], [7.972, 0.778, 11.979], [5.069, 9.499, 5.879], [5.248, 7.387, 17.382], [6.607, 2.065, 20.565], [8.709, 0.124, 17.688], [3.708, 9.11, 22.881], [4.826, 7.361, 23.17], [6.191, 0.358, 24.642], [2.384, 7.301, 20.61], [3.707, 5.615, 22.881], [4.824, 0.36, 23.167], [10.294, 7.338, 21.078], [5.334, 1.487, 15.109], [7.489, 9.104, 24.27], [3.708, 2.112, 22.879], [0.327, 0.675, 18.251], [8.959, 5.607, 22.882], [6.235, 2.104, 22.684], [8.634, 0.354, 24.692], [5.202, 9.212, 19.102], [4.066, 0.394, 19.204], [2.241, 9.108, 24.274], [1.132, 5.689, 20.521], [3.384, 3.862, 24.694], [8.136, 7.249, 17.091], [0.213, 8.384, 18.819], [8.633, 3.852, 24.691], [4.823, 3.863, 23.167], [8.638, 7.356, 24.698], [7.486, 2.103, 24.268], [3.842, 3.747, 19.362], [5.212, 2.134, 18.993], [2.318, 4.049, 20.645], [2.238, 2.11, 24.27], [1.212, 9.496, 17.417], [0.942, 3.861, 24.643], [8.96, 9.104, 22.881], [1.043, 8.936, 20.603], [7.727, 5.388, 18.883], [10.078, 7.356, 23.173], [10.074, 3.855, 23.168], [0.989, 9.099, 22.69], [7.489, 5.605, 24.27], [0.211, 0.342, 21.016], [6.644, 9.127, 20.573], [3.39, 7.363, 24.7], [0.924, 2.199, 20.581], [8.161, 9.233, 19.065], [0.405, 3.091, 18.734], [4.881, 0.436, 21.025], [6.237, 9.102, 22.686], [6.196, 7.356, 24.644], [4.006, 7.42, 19.184], [9.953, 9.594, 16.548], [6.192, 3.859, 24.642], [2.238, 5.611, 24.273], [2.538, 9.55, 19.378], [0.985, 2.104, 22.686], [5.131, 3.776, 21.048], [8.912, 7.238, 18.986], [6.236, 5.606, 22.685], [8.472, 1.453, 16.053], [0.986, 5.604, 22.688], [10.19, 3.807, 20.985], [7.66, 3.808, 20.67], [3.384, 0.362, 24.692], [8.958, 2.103, 22.878], [0.632, 2.452, 15.855], [0.947, 7.355, 24.649], [0.943, 0.36, 24.643], [7.48, 0.371, 20.952], [6.425, 5.54, 20.543], [5.115, 7.379, 20.969], [10.074, 0.355, 23.168], [8.274, 2.07, 18.905], [2.698, 0.55, 17.204], [7.509, 4.217, 14.825], [9.323, 2.894, 15.484], [10.186, 5.598, 19.114], [2.607, 1.815, 19.566], [0.373, 8.518, 13.452], [2.544, 7.754, 17.459], [6.317, 7.297, 14.56], [2.414, 5.86, 18.54], [7.027, 9.782, 16.695], [7.606, 7.276, 20.567], [1.971, 6.532, 17.47], [5.033, 0.374, 15.087], [1.614, 2.144, 17.488], [9.061, 3.927, 17.017], [1.06, 8.904, 14.282], [1.176, 6.158, 16.649], [6.346, 4.302, 14.771], [6.889, 8.7, 12.469], [1.778, 9.297, 15.12], [3.01, 3.365, 17.517], [4.715, 9.755, 15.055], [8.988, 3.9, 19.088], [6.625, 7.996, 16.364], [0.118, 0.77, 12.297]]}, "structure_after_r2SCAN": {"cell_angstrom": [10.5, 10.5, 30.0], "elements": "Si O O Si O O Si O O O O O O O O O O O Si Si O Si O O O O Si Si O O Si O O Si Si O Si O Si Si O O O O Si Si O O O O O O O Si Si O O O Si Si Si O O Si O O O Si O O O Si O Hf Hf O Hf O O O Hf O O Hf O O O O O O Hf Hf Hf O O O O Hf O Hf Hf O O Hf Hf O O Hf O Hf Hf O Hf O Hf O Hf O O O O O Hf O O Hf O O O Hf O O O O O O O O O O O Hf O Hf O O O Ta O O O O O O O O C C Ta O C O C O O O O Ta Ta O", "tags": "11011001011100100110111101100100010001010000011110010010001101101000101011122212211221222112121122221112122112222112111122112212112121122122111211111111111111111111111111", "positions_angstrom": [[3.856, 9.976, 11.524], [3.486, 6.706, 9.833], [6.627, 9.704, 5.443], [9.189, 1.648, 11.955], [9.636, 6.007, 11.507], [6.718, 4.893, 7.637], [4.509, 2.993, 8.35], [5.877, 2.953, 9.224], [7.6, 8.615, 7.735], [4.434, 4.056, 14.475], [7.268, 6.017, 12.364], [6.715, 9.609, 10.047], [5.556, 5.339, 5.3], [1.045, 4.351, 5.96], [3.996, 9.866, 9.923], [8.348, 3.036, 8.3], [1.243, 9.675, 5.574], [7.684, 4.614, 10.202], [3.39, 6.959, 11.439], [0.204, 8.68, 6.35], [3.356, 8.5, 11.916], [6.738, 9.998, 11.63], [2.704, 0.428, 12.126], [0.662, 7.342, 9.957], [4.457, 6.346, 7.419], [8.894, 2.611, 13.22], [6.15, 7.087, 12.806], [7.862, 9.688, 6.52], [9.864, 2.401, 6.263], [0.841, 4.607, 10.293], [4.021, 10.445, 8.46], [7.293, 3.114, 5.852], [2.915, 6.08, 5.327], [0.542, 3.077, 9.898], [3.371, 5.82, 8.482], [4.822, 3.277, 6.77], [7.117, 3.914, 8.881], [9.632, 2.504, 10.595], [1.555, 5.878, 6.216], [8.101, 5.954, 10.995], [3.652, 4.265, 8.9], [3.831, 10.454, 5.339], [1.917, 5.953, 7.797], [3.85, 1.557, 8.549], [6.113, 4.17, 6.298], [1.335, 0.678, 11.313], [7.679, 7.113, 9.934], [1.961, 6.295, 11.918], [5.271, 0.074, 12.046], [1.891, 1.73, 6.192], [5.171, 9.845, 7.478], [1.622, 2.062, 10.538], [8.015, 0.734, 7.008], [0.844, 2.901, 6.697], [0.653, 6.06, 10.947], [9.223, 9.119, 5.842], [2.683, 10.059, 7.624], [0.941, 3.118, 8.31], [0.235, 8.836, 9.544], [7.781, 8.613, 9.35], [2.395, 0.167, 6.137], [4.79, 6.496, 12.107], [4.307, 4.903, 18.79], [8.362, 2.306, 6.829], [1.14, 9.946, 10.273], [4.749, 7.971, 5.42], [0.517, 7.113, 5.959], [4.431, 6.442, 5.805], [9.201, 9.175, 9.895], [0.293, 8.938, 7.957], [7.911, 0.605, 11.845], [5.069, 9.499, 5.879], [4.536, 6.801, 16.97], [6.02, 1.461, 20.141], [8.198, -0.438, 17.303], [3.114, 8.489, 22.445], [4.232, 6.74, 22.734], [5.597, -0.263, 24.206], [1.794, 6.649, 20.218], [3.113, 4.994, 22.445], [4.229, -0.261, 22.731], [9.707, 6.734, 20.631], [4.67, 1.121, 15.148], [6.895, 8.483, 23.834], [3.114, 1.491, 22.443], [-0.202, 0.013, 17.812], [8.365, 4.986, 22.445], [5.641, 1.483, 22.247], [8.039, -0.267, 24.256], [4.713, 8.62, 18.632], [3.535, -0.23, 18.723], [1.646, 8.487, 23.838], [0.575, 5.041, 20.102], [2.79, 3.241, 24.257], [7.51, 6.722, 16.84], [-0.338, 7.779, 18.405], [8.039, 3.232, 24.255], [4.229, 3.242, 22.731], [8.044, 6.735, 24.262], [6.892, 1.482, 23.832], [3.272, 3.158, 18.93], [4.644, 1.522, 18.559], [1.74, 3.384, 20.229], [1.644, 1.49, 23.833], [0.642, 8.817, 16.959], [0.348, 3.24, 24.207], [8.366, 8.483, 22.445], [0.508, 8.311, 20.164], [7.182, 4.812, 18.546], [9.483, 6.735, 22.737], [9.479, 3.234, 22.732], [0.395, 8.478, 22.254], [6.894, 4.984, 23.834], [-0.328, -0.29, 20.576], [6.079, 8.559, 20.165], [2.796, 6.742, 24.264], [0.37, 1.567, 20.148], [7.654, 8.664, 18.713], [-0.15, 2.437, 18.317], [4.316, -0.203, 20.573], [5.642, 8.481, 22.25], [5.602, 6.735, 24.208], [3.399, 6.836, 18.757], [9.384, 8.939, 16.118], [5.598, 3.238, 24.206], [1.644, 4.99, 23.837], [2.067, 8.828, 18.936], [0.391, 1.483, 22.249], [4.545, 3.156, 20.613], [8.37, 6.653, 18.7], [5.642, 4.985, 22.249], [8.033, 0.891, 15.631], [0.392, 4.984, 22.252], [9.612, 3.188, 20.551], [7.079, 3.194, 20.28], [2.79, -0.259, 24.256], [8.364, 1.482, 22.442], [0.115, 1.916, 15.5], [0.352, 6.734, 24.212], [0.348, -0.261, 24.207], [6.921, -0.206, 20.558], [5.837, 4.945, 20.13], [4.511, 6.785, 20.522], [9.48, -0.266, 22.732], [7.726, 1.469, 18.497], [2.151, -0.124, 16.772], [6.659, 3.412, 14.59], [8.823, 2.42, 15.189], [9.644, 4.987, 18.696], [2.034, 1.142, 19.127], [-0.467, 8.394, 13.01], [1.843, 7.003, 16.994], [5.953, 7.042, 14.387], [1.876, 5.158, 18.169], [6.422, 9.368, 16.43], [7.008, 6.693, 20.216], [1.417, 5.73, 17.03], [4.413, 0.013, 14.934], [1.094, 1.497, 17.091], [8.483, 3.429, 16.694], [0.324, 8.53, 13.833], [0.743, 5.197, 16.192], [5.536, 3.73, 14.544], [6.756, 8.563, 12.415], [1.175, 8.667, 14.628], [2.497, 2.693, 17.09], [4.14, 9.404, 14.703], [8.427, 3.307, 18.732], [6.026, 7.561, 16.204], [0.038, 0.764, 12.273]]}, "run_times": ["melt and quench of 2 cells with the learned potential PET-MAD, 64 runs (170 atoms): 2,721 to 7,234 s each on 4 vCPUs (AMD EPYC, Intel Xeon).", "r²SCAN relaxation, 125 runs (170 atoms): 143 to 1,451 s each on 16 vCPUs (AMD EPYC, Intel Xeon).", "HSE06 single point, 4 runs (170 atoms): 526 to 774 s each on 16 vCPUs (AMD EPYC, Intel Xeon)."]}